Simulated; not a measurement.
{"formula": "GeNb3Te6", "space_group": "Pnma", "property": "one free layer's structure and bands, and the energy to peel it off the crystal", "method": {"name": "r²SCAN+rVV10", "program": "dft", "known_error": "Layers with moments or a Hubbard U are all but untested against measurement, and in our tests of r²SCAN+rVV10 on others its exfoliation energies lay within the wide scatter of measurements for three crystals and 35% under the one measurement for a fourth, and of gapless layers only graphene has been compared, whose work function it put 0.3 eV too low."}, "notes": ["The layer's values leave out spin–orbit coupling.", "The free layer keeps the order of spins that it has within the crystal, though the crystal as a whole is antiferromagnetic, and no other was tried.", "r²SCAN can give a metal moments that the real one lacks, so the layer's may be false, and so may the bands that it has with them.", "The crystal's spins or orbitals distort it. The bulk structure given here averages that out, but the layer keeps it, and its strain and contacts are counted from the distorted crystal.", "The shortest contact between the crystal's layers is Te–Te.", "The layer was relaxed with about 14 Å of vacuum between its images, keeping its symmetry, and wasn't tested for distortions or unstable vibrations. Its cell is converged to about 0.3% by its stress, with any steps made between relaxations in fixed cells.", "The space group and the ground state are the bulk crystal's, as are the sizes of the errors in the later notes, though their warnings about the method hold for the layer too."], "caution": "The crystal's structure or ground state is in some doubt; see the notes after the results.", "structure": {"free_layer": {"layer_group_in_its_standard_setting": "p11m", "cell": {"a": 11.623, "b": 12.959, "gamma": 90.0}, "columns": ["element", "x", "y", "height_Å", "moment_within_its_sphere_μB"], "atoms": [["Ge", 0.0407, 0.024, 0.0, -0.01], ["Ge", 0.0421, 0.5236, 0.0, -0.01], ["Ge", 0.6929, 0.7737, 0.0, -0.01], ["Ge", 0.693, 0.2746, 0.0, 0.0], ["Nb", 0.1476, 0.213, 0.0, -0.13], ["Nb", 0.1481, 0.7131, 0.0, 0.18], ["Nb", 0.2823, 0.9748, 0.0, 0.44], ["Nb", 0.2832, 0.4765, 0.0, -0.14], ["Nb", 0.4523, 0.2277, 0.0, -0.04], ["Nb", 0.4529, 0.7259, 0.0, 0.29], ["Nb", 0.5861, 0.4645, 0.0, 0.14], ["Nb", 0.5881, 0.9631, 0.0, 0.24], ["Nb", 0.8029, 0.0791, 0.0, 0.04], ["Nb", 0.8035, 0.5791, 0.0, 0.15], ["Nb", 0.9314, 0.3285, 0.0, 0.1], ["Nb", 0.9318, 0.8285, 0.0, 0.11], ["Te", 0.4362, 0.8857, -1.882, -0.02], ["Te", 0.4356, 0.3864, -1.88, 0.0], ["Te", 0.9575, 0.1681, -1.88, 0.0], ["Te", 0.7773, 0.9181, -1.877, 0.0], ["Te", 0.9579, 0.668, -1.877, 0.0], ["Te", 0.2989, 0.6361, -1.874, 0.0], ["Te", 0.777, 0.4183, -1.874, 0.0], ["Te", 0.2997, 0.1358, -1.867, 0.0], ["Te", 0.6118, 0.6301, -1.831, -0.01], ["Te", 0.1233, 0.8803, -1.828, 0.0], ["Te", 0.1235, 0.3799, -1.826, 0.01], ["Te", 0.6115, 0.1303, -1.826, 0.0], ["Te", 0.1235, 0.3799, 1.826, 0.01], ["Te", 0.6115, 0.1303, 1.826, 0.0], ["Te", 0.1233, 0.8803, 1.828, 0.0], ["Te", 0.6118, 0.6301, 1.831, -0.01], ["Te", 0.2997, 0.1358, 1.867, 0.0], ["Te", 0.2989, 0.6361, 1.874, 0.0], ["Te", 0.777, 0.4183, 1.874, 0.0], ["Te", 0.7773, 0.9181, 1.877, 0.0], ["Te", 0.9579, 0.668, 1.877, 0.0], ["Te", 0.4356, 0.3864, 1.88, 0.0], ["Te", 0.9575, 0.1681, 1.88, 0.0], ["Te", 0.4362, 0.8857, 1.882, -0.02]], "relaxed_in": "r²SCAN+rVV10"}, "bulk_crystal": {"cell": {"a": 6.479, "b": 14.146, "c": 11.623}, "sites": [["Ge", "4c", 0.0747, 0.25, 0.0753], ["Nb", "4c", 0.1732, 0.25, 0.8342], ["Nb", "4c", 0.1948, 0.25, 0.5306], ["Nb", "4c", 0.4658, 0.25, 0.186], ["Te", "8d", 0.138, 0.6208, 0.4947], ["Te", "8d", 0.1475, 0.6178, 0.1814], ["Te", "8d", 0.2122, 0.6175, 0.8408]], "relaxed_in": "r²SCAN+rVV10", "starting_structure": "a calculated one from the Materials Project"}}, "values": {"exfoliation_energy_meV_per_Å2": 22.7, "exfoliation_energy_meV_per_atom": 86, "layer_band_gap_eV": 0.0, "layer_work_function_eV": 4.99, "layer_magnetic_order": "ferromagnetic", "layer_net_moment_μB_per_formula_unit": 0.47, "layer_thickness_between_outermost_nuclei_Å": 3.76, "layer_strain_when_freed_percent": 0.0, "layer_spacing_in_the_crystal_Å": 7.07, "shortest_contact_between_layers_Å": 3.86}, "ground_state": {"method": "r²SCAN+rVV10", "program": "dft", "energy_above_hull_meV_per_atom": 0, "magnetic_order": "antiferromagnetic", "kind_of_order_is_decided_in_this_method": false}, "notes_on_the_results": {"notes": ["The layer's bands touch or nearly do, so in this method any gap is under 0.05 eV.", "The remaining notes are on the crystal's structure and ground state.", "The magnetic order is undecided, since the lowest states are too close to rank with confidence. Only some starts reach its moments, and DFT often gives such a metal moments that the real one lacks, so this one's may not be real.", "In its magnetic order, a distortion shifts atoms by up to 0.01 Å, which is averaged out in the structure that is given."]}, "run_times": {"this_property": ["r²SCAN+rVV10 single point, 3 runs (spin-polarised): from 4.2 min (40 atoms, 25 k-points, cell with vacuum) to 11 min (80 atoms, 5×5×5 k-mesh) on 16 vCPUs (AMD EPYC), summing to 21 min.", "r²SCAN+rVV10 single point, 7 runs (80 atoms, 5×5×5 k-mesh, spin-polarised): 12 to 21 min each on 32 vCPUs, summing to 2.0 h.", "r²SCAN+rVV10 relaxation in a fixed cell, 4 runs (40 atoms, 25 k-points, spin-polarised, cell with vacuum): from 5.4 min (5 steps) to 10 min (7 steps) on 16 vCPUs (AMD EPYC), summing to 30 min.", "r²SCAN+rVV10 single point with band energies, 3 runs (40 atoms, 25 k-points, spin-polarised, cell with vacuum): from 4.7 min (bands at 15 k-points) to 11 min (bands at 70 k-points) on 16 vCPUs (AMD EPYC), summing to 22 min.", "Together these used 83 vCPU-hours."]}}